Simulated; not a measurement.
{"formula": "Ba3Ta2N5F2", "space_group": "I4/mmm", "property": "relaxed structure and formation energy", "method": {"name": "r²SCAN", "program": "dft", "known_error": "On compounds other than oxides and halides in our tests, it missed measured formation enthalpies by 0.06 eV per atom and volumes by 1.6% on average. Its competing phases and elements may have used any of our builds. Put on one zero, their energies agreed within 0.13 meV per atom in nine of ten, but about one magnetic run in fifty ended in another state."}, "notes": ["A learned potential took the relaxation's first steps, and DFT finished it. No distortion of lower symmetry was looked for, except any that an order of spins or orbitals brings, so the crystal may be unstable against one.", "The values with spin–orbit coupling rest on a further run, with no atom moved and the spins started along c. All the others leave it out.", "The hull is built from a list of measured and predicted phases of these elements, in the same method. Most of those were relaxed by a learned potential and then loosely by DFT, which in a few left the potential's cell as it was.", "In our tests the cohesive energies of 22 transition metals missed by 0.4 eV per atom on average, and a compound carries its elements' errors in proportion.", "The states at the Fermi level are averaged over about 0.1 eV.", "A label such as Ba1 counts that element's sites, in the structure's order.", "The formation energy is relative to bcc Ba, bcc Ta, N₂ molecules and F₂ molecules.", "Our list of phases has no other structure of this formula, so none was compared."], "caution": "Some of these results are doubtful; see the notes after them.", "values": {"formation_energy_eV_per_atom": -1.929, "energy_above_hull_meV_per_atom": 66, "cohesive_energy_eV_per_atom": 5.91, "band_gap_eV": 0.0, "states_at_fermi_level_per_eV_per_atom": 0.18, "unenhanced_sommerfeld_coefficient_mJ_per_K2_per_mol_of_atoms": 0.42, "density_g_per_cm3": 7.54, "volume_Å3_per_atom": 16.19, "magnetic_order": "ferromagnetic", "kind_of_order_is_decided_in_this_method": false, "net_moment_μB_per_formula_unit": 0.32, "formation_energy_with_spin_orbit_eV_per_atom": -1.927, "band_gap_with_spin_orbit_eV": 0.0, "dimensions_of_bonding": 3, "is_polar": false, "nearest_neighbours_Å": {"Ta–N": 1.95, "Ba–F": 2.73, "Ba–N": 2.78}, "neighbours": {"Ba1": "12 N (4 at 2.85 and 8 at 3.10 Å) [BaN₁₂ cuboctahedron]", "Ba2": "5 F (1 at 2.73 and 4 at 2.93 Å) and 4 N at 2.78 Å", "Ta": "5 N (1 at 1.95 and 4 at 2.06 Å) and 1 F at 2.98 Å [TaN₅ square pyramid]", "N1": "2 Ta at 1.95 Å (180° apart) and 4 Ba at 2.85 Å", "N2": "2 Ta at 2.06 Å (158° apart) and 4 Ba (2 at 2.78 and 2 at 3.10 Å)", "F": "5 Ba (1 at 2.73 and 4 at 2.93 Å) and 1 Ta at 2.98 Å"}, "shortest_distances_of_other_pairs_Å": {"Ba–Ta": 3.46, "Ta–Ta": 3.91}, "lowest_mixture_of_other_formulas": [{"formula": "BaTa2N4", "space_group": "Pa-3", "share_of_atoms": 0.389, "formation_energy_eV_per_atom": -1.309, "structure_is_from": "the Materials Project"}, {"formula": "Ba2TaN3", "space_group": "C2/c", "share_of_atoms": 0.333, "formation_energy_eV_per_atom": -1.321, "structure_is_from": "the Materials Project"}, {"formula": "BaF2", "space_group": "Fm-3m", "share_of_atoms": 0.25, "formation_energy_eV_per_atom": -4.183, "structure_is_from": "the Materials Project"}, {"formula": "N2", "space_group": "Pa-3", "share_of_atoms": 0.028, "formation_energy_eV_per_atom": -0.016, "structure_is_from": "the Materials Project"}], "energy_above_that_mixture_meV_per_atom": 66}, "structure": {"cell": {"a": 4.037, "c": 23.846}, "sites": [["Ba", "2a", 0, 0, 0], ["Ba", "4e", 0, 0, 0.1786], ["Ta", "4e", 0, 0, 0.4181], ["N", "2b", 0, 0, 0.5], ["N", "8g", 0, 0.5, 0.0987], ["F", "4e", 0, 0, 0.2933]], "relaxed_in": "r²SCAN", "before_relaxation": {"source": "a calculated one from the Alexandria database", "space_group": "I4/mmm", "cell": {"a": 4.065, "c": 24.249}, "sites": [["Ba", "2a", 0, 0, 0], ["Ba", "4e", 0, 0, 0.1779], ["Ta", "4e", 0, 0, 0.4188], ["N", "2b", 0, 0, 0.5], ["N", "8g", 0, 0.5, 0.098], ["F", "4e", 0, 0, 0.2921]]}}, "notes_on_the_results": {"notes": ["Through its 12 N, Ba1 shares faces with 6 Ba and 8 Ta, and corners with 12 Ba. Through its 4 N and 5 F, Ba2 shares faces with 5 Ba and 4 Ta, edges with 4 Ba, and corners with 8 Ba and 1 Ta. Through its 5 N and 1 F, Ta shares faces with 8 Ba, and corners with 1 Ba and 5 Ta (Ta–N–Ta 158 to 180°).", "The magnetic order is undecided, since the lowest states are too close to rank with confidence. DFT often gives a metal weak moments that the real one lacks, so this one's may not be real.", "Its electrons could fill whole bands, but these overlap the next by at least 1.87 eV.", "Its states at the Fermi level have no value with spin–orbit coupling, since the ground state and the further runs with it and without it don't all have the same net moment, which may or may not be the coupling's doing."]}, "run_times": {"relaxation_and_ground_state": ["The learned potential PET-MAD, first guess at the structure, which DFT may not use (12 atoms): 16 s on 4 vCPUs (AMD EPYC).", "r²SCAN single point, 7 runs (12 atoms): from 9 s (49 k-points, spin-polarised) to 28 s (243 k-points, spin-polarised, light settings) on 4 vCPUs (AMD EPYC), summing to 2.2 min.", "r²SCAN single point, 13 runs (spin-polarised): from 11 s (12 atoms, 243 k-points, light settings) to 38 s (24 atoms, 288 k-points) on 16 vCPUs (AMD EPYC), summing to 4.0 min.", "r²SCAN relaxation, 8 runs: from 13 s (12 atoms, 576 k-points, 5 steps) to 45 s (12 atoms, 576 k-points, spin-polarised, 7 steps) on 16 vCPUs (AMD EPYC), summing to 3.4 min.", "r²SCAN single point with band energies (12 atoms, 576 k-points, bands at 106 k-points, spin-polarised): 19 s on 16 vCPUs (AMD EPYC).", "r²SCAN single point with density of states (12 atoms, 147 k-points, 1,176-point k-mesh for the density of states, spin-polarised): 19 s on 16 vCPUs (AMD EPYC).", "r²SCAN+SOC single point with density of states (12 atoms, 147 k-points, 1,176-point k-mesh for the density of states): 30 s on 16 vCPUs (AMD EPYC).", "Together these used 2.4 vCPU-hours."]}}